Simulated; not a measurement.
{"formula": "NbNiRuRh", "space_group": "Pmmm", "property": "plasma frequency and Fermi velocity", "method": {"name": "r²SCAN", "program": "The DFT code and BoltzTraP2 26.3.1", "known_error": "In our tests on 28 metals, its plasma frequencies missed the measured ones by 13% in the median and were mostly too high, most of all in the magnets Fe and FeSn, at 1.7 and 2.6 times the measured."}, "notes": ["BoltzTraP2 interpolated the bands from 588 irreducible k-points. The sums over the Fermi surface are at 300 K, without spin–orbit coupling. The plasma frequency is Drude's, unscreened. All electrons are taken to have one mean free path λ, which isn't calculated. Correlations that make electrons heavier are left out.", "These are the figures of the magnetic order that is given, and can change much with that order."], "caution": "The crystal's structure or ground state is in some doubt; see the notes after the results.", "structure": {"cell": {"a": 3.678, "b": 3.819, "c": 3.904}, "sites": [["Nb", "1a", 0, 0, 0], ["Ni", "1g", 0, 0.5, 0.5], ["Ru", "1f", 0.5, 0.5, 0], ["Rh", "1d", 0.5, 0, 0.5]], "relaxed_in": "r²SCAN", "starting_structure": "a calculated one from the Alexandria database"}, "values": {"plasma_frequency_eV": 5.24, "rms_fermi_velocity_1e5_m_per_s": 4.35, "resistivity_times_mean_free_path_1e-16_ohm_m2": 8.83, "lowest_plasma_frequency_eV": 4.49, "highest_plasma_frequency_eV": 6.02, "resistivity_times_mean_free_path_along_best_axis_1e-16_ohm_m2": 6.43, "resistivity_times_mean_free_path_along_worst_axis_1e-16_ohm_m2": 12.2, "spin_polarisation_of_current_percent": -5}, "ground_state": {"method": "r²SCAN", "program": "dft", "energy_above_hull_meV_per_atom": 14, "magnetic_order": "ferromagnetic", "kind_of_order_is_decided_in_this_method": false}, "notes_on_the_results": {"notes": ["The plasma frequency is 6.02 eV along c, 5.09 along b and 4.49 along a, with a root mean square of 5.24.", "The resistivity times λ is 6.43 × 10⁻¹⁶ Ω m² along c, 9.83 along b and 12.2 along a, with a harmonic mean of 8.83.", "The mean plasma frequency is 3.61 eV for the majority spin and 3.79 eV for the minority spin, which add in squares. In these sums the two spins have 0.45 and 0.31 states per eV and atom, with root-mean-square velocities of 3.91 and 4.92 × 10⁵ m/s. With one relaxation time, the current's spin polarisation is 5%, in favour of the minority spin.", "The remaining notes are on the crystal's structure and ground state.", "The magnetic order is undecided, since the lowest states are too close to rank with confidence. DFT often gives a metal weak moments that the real one lacks, so this one's may not be real."]}, "run_times": {"this_property": ["r²SCAN single point with band energies, 3 runs (4 atoms, 3,744 k-points, spin-polarised): from 15 s (bands at 225 k-points) to 22 s (bands at 320 k-points) on 16 vCPUs (AMD EPYC), summing to 56 s.", "BoltzTraP2, band interpolation and Boltzmann transport, 2 runs (4 atoms, 12 bands): 13 s (225 irreducible k-points) and 21 s (588 irreducible k-points) on 4 vCPUs (AMD EPYC).", "Together these used 17 vCPU-minutes."]}}